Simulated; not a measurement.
{"material": "Ir(001) on MgCO₃(10−14) (calcite structure)", "family": "metal films on oxides and halides", "design": {"metal": "Ir(001)", "substrate": "MgCO3(10-14)"}, "interface": "Ir(001) on MgCO₃(10−14) (calcite structure)", "metal_structure": "fcc", "model": "A clean film on a clean face, at 0 K. It is strained to a common cell with at least six of its atoms to a layer, and never to a smaller one or a multiple of that, even where the two lattices match, so it usually meets the face at many different sites. The work of adhesion is the work to part them, or twice the metal's surface energy if that is less. The contact angle follows from it by the Young–Dupré equation.", "method": "r²SCAN+rVV10 with PAW at 450 eV, in the DFT code. The learned potential PET-MAD searched for the face's reconstruction and the film's placing, and DFT relaxed the lowest that it found, with the ceramic's lower half held and the film's outer layers rigid. There is no dipole correction. Each material's crystal and surface energy, and an insulator's band edges, were calculated once beforehand, and aren't among this design's timed runs.", "check_against_measurements": {"summary": "The work of adhesion was compared with published wetting, mostly read at second hand (Harding 1970, Ogino 1973, Li 1992, Gladkikh 2015, and others). Nearly all is of liquid drops, whose works were divided by 0.78, the median ratio of the liquids' measured tensions to the calculated surface energies. On 46 pairs, changes were 0.73 J/m² off, against 0.84 for predicting none, but changes of substrate alone were no better than predicting none, and Fe, Co and Ni on silica came out about 1 J/m² too low. So the least change is supported only for a change of metal. A single contact angle, fitted to all pairs, does better, at 0.60. Pairs that reacted in the laboratory were left out, though some are allowed here, such as Ti on MgO. The angle was not scored, and the height and the barrier are unchecked. Three pairs that were found later, on Y₂O₃ and BaTiO₃, were missed by 0.4 to 0.6 J/m², and leave those figures nearly as they are. Only 16 of the listed crystals were compared, so the rest are unchecked, as are films of Sb, Bi and compounds.", "properties": {"work of adhesion": {"bar": "missed, with an error in a change of 0.73 J/m² where at most 0.45 was allowed, and 73% of signs right where 80% were needed", "least_change_taken_as_resolved": "0.8 J/m²"}}, "failed": {"a work of adhesion's change between two substrates": "an error in a change of 0.68 J/m², against a bar of 0.45 and 0.60 for predicting no change"}}, "known_limit": "The work to part is the strained film's, while the metal's surface energy is the unstrained one. The contact angle, the cap on the work of adhesion and any interface energy therefore mix the two, and may be biased where the strain changes the film's area by over 5%, as it does in this cell. The size of that bias wasn't calculated.", "work_of_adhesion_J_per_m2": 0.8, "work_to_part_J_per_m2": 0.8, "work_to_part_before_sides_relax_J_per_m2": 1.08, "work_to_part_by_PET_MAD_J_per_m2": 0.23, "given_back_as_sides_relax_J_per_m2": {"film": 0.07, "ceramic": 0.21}, "contact_angle_degrees": 141, "metal_surface_energy_J_per_m2": 3.55, "ceramic_surface_energy_mean_of_both_faces_J_per_m2": 0.78, "first_layer_above_highest_ceramic_atom_angstrom": 2.05, "first_layer_to_nearest_ceramic_atom": {"Ir–O": {"least_angstrom": 2.18, "mean_angstrom": 2.66, "film_atoms": 13, "film_atoms_near_the_least": 7, "near_means_within_angstrom": 0.35}, "Ir–Mg": {"least_angstrom": 2.98, "mean_angstrom": 3.28, "film_atoms": 13, "film_atoms_near_the_least": 7, "near_means_within_angstrom": 0.35}, "Ir–C": {"least_angstrom": 2.99, "mean_angstrom": 3.34, "film_atoms": 13, "film_atoms_near_the_least": 7, "near_means_within_angstrom": 0.35}}, "in_the_top_angstrom_of_a_cell_of_the_bare_face": "4 O, 2 C and 2 Mg", "area_angstrom2": 101.0, "film_principal_strains": [0.0553, 0.002], "angle_as_laid_between_film_shortest_in_plane_bond_and_face_shortest_repeat_degrees": 38.2, "k_mesh": [3, 2, 1], "electron_barrier_with_HSE06_edges_eV": 3.22, "ceramic_HSE06_gap_on_its_mesh_eV": 7.18, "barrier_range_over_the_middle_atoms_eV": 0.17, "barrier_definition": "The bulk's HSE06 conduction edge, lined up on the electrostatic potential at the slab's middle atoms, less the slab's r²SCAN+rVV10 Fermi level. The range is the span of those atoms' line-ups. That span is between single sites of a thin, relaxed slab, and isn't the mean's error. In 173 test designs the innermost atoms alone moved the mean by at most about 0.25 eV.", "bulk_HSE06_and_r2SCAN_edges_seconds_on_16_CPUs": 46, "crystals": ["MgCO₃ is indexed in R-3c, with a = 4.626 Å, c = 14.847 Å, as DFT relaxed it. It started from the Crystallography Open Database's entry 9000971, which PET-MAD relaxed first."], "structure_relaxed_by_PET_MAD": {"cell_angstrom": [[-8.627, 0.0, 0.0], [-1.186, -11.713, 0.0], [0.0, 0.0, 28.446]], "elements": ["O", "O", "O", "O", "O", "O", "Mg", "Mg", "Mg", "C", "C", "C", "Mg", "Mg", "Mg", "O", "O", "O", "C", "C", "C", "O", "O", "O", "O", "O", "O", "O", "O", "O", "O", "O", "O", "O", "O", "O", "Mg", "Mg", "Mg", "C", "C", "C", "Mg", "Mg", "Mg", "C", "C", "C", "O", "O", "O", "O", "O", "O", "O", "O", "O", "O", "O", "O", "O", "O", "O", "O", "O", "O", "Mg", "Mg", "Mg", "C", "C", "C", "Mg", "Mg", "Mg", "C", "C", "C", "O", "O", "O", "O", "O", "O", "O", "O", "O", "O", "O", "O", "O", "O", "O", "O", "O", "O", "Mg", "Mg", "Mg", "C", "C", "C", "Mg", "Mg", "Mg", "C", "C", "C", "O", "O", "O", "O", "O", "O", "O", "O", "O", "O", "O", "O", "Ir", "Ir", "Ir", "Ir", "Ir", "Ir", "Ir", "Ir", "Ir", "Ir", "Ir", "Ir", "Ir", "Ir", "Ir", "Ir", "Ir", "Ir", "Ir", "Ir", "Ir", "Ir", "Ir", "Ir", "Ir", "Ir", "Ir", "Ir", "Ir", "Ir", "Ir", "Ir", "Ir", "Ir", "Ir", "Ir", "Ir", "Ir", "Ir", "Ir", "Ir", "Ir", "Ir", "Ir", "Ir", "Ir", "Ir", "Ir", "Ir", "Ir", "Ir", "Ir"], "positions_angstrom": [[-8.747, -7.448, 5.5], [-6.266, -11.353, 5.5], [-2.6, -3.544, 5.5], [-4.908, -6.702, 5.5], [-2.427, -10.607, 5.5], [-7.388, -2.798, 5.5], [-7.927, -10.555, 6.334], [-4.261, -2.746, 6.334], [-1.781, -6.651, 6.334], [-7.691, -7.577, 6.169], [-5.211, -11.482, 6.169], [-1.545, -3.673, 6.169], [-4.891, -8.545, 6.333], [-1.225, -0.736, 6.333], [-7.371, -4.64, 6.333], [-2.785, -8.493, 6.12], [-7.746, -0.684, 6.12], [-5.265, -4.589, 6.12], [-2.095, -9.597, 6.169], [-7.056, -1.788, 6.169], [-4.575, -5.692, 6.169], [-6.986, -8.671, 6.12], [-3.32, -0.862, 6.12], [-0.839, -4.767, 6.12], [-1.046, -9.633, 6.952], [-6.007, -1.824, 6.952], [-3.526, -5.728, 6.952], [-7.278, -6.612, 6.953], [-4.797, -10.517, 6.953], [-1.131, -2.708, 6.953], [-4.968, -7.862, 8.246], [-1.302, -0.053, 8.246], [-7.448, -3.957, 8.246], [-1.194, -7.012, 8.247], [-7.341, -10.917, 8.247], [-3.675, -3.108, 8.247], [-6.711, -6.986, 8.938], [-4.231, -10.891, 8.938], [-0.565, -3.082, 8.938], [-3.918, -7.964, 8.981], [-0.252, -0.156, 8.981], [-6.398, -4.06, 8.981], [-1.143, -8.962, 8.938], [-6.103, -1.153, 8.938], [-3.623, -5.058, 8.938], [-6.987, -9.923, 8.982], [-3.321, -2.114, 8.982], [-0.841, -6.018, 8.982], [-7.676, -8.84, 8.958], [-4.01, -1.031, 8.958], [-1.53, -4.935, 8.958], [-5.711, -5.144, 8.958], [-3.231, -9.048, 8.958], [-8.191, -1.239, 8.958], [-8.429, -6.115, 9.723], [-5.948, -10.02, 9.723], [-2.282, -2.211, 9.723], [-9.71, -10.888, 9.723], [-6.044, -3.079, 9.723], [-3.564, -6.983, 9.723], [-6.089, -7.357, 10.96], [-3.636, -11.27, 10.946], [-8.557, -3.462, 10.968], [-1.23, -8.245, 10.953], [-6.187, -0.437, 10.953], [-3.714, -4.348, 10.95], [-9.132, -11.274, 11.668], [-5.461, -3.459, 11.686], [-2.979, -7.367, 11.669], [-8.826, -8.346, 11.704], [-5.175, -0.539, 11.726], [-2.68, -4.444, 11.695], [-6.054, -9.322, 11.669], [-2.387, -1.511, 11.665], [-8.516, -5.424, 11.669], [-5.744, -6.388, 11.72], [-3.286, -10.3, 11.702], [-8.224, -2.486, 11.726], [-6.43, -5.301, 11.737], [-3.97, -9.211, 11.722], [-0.291, -1.404, 11.724], [-8.134, -9.43, 11.71], [-4.485, -1.624, 11.759], [-1.99, -5.528, 11.725], [-4.711, -6.498, 12.485], [-2.251, -10.413, 12.46], [-7.196, -2.59, 12.503], [-8.483, -7.365, 12.466], [-6.031, -11.268, 12.492], [-2.328, -3.452, 12.438], [-2.402, -7.732, 13.712], [-8.564, -11.668, 13.697], [-4.866, -3.831, 13.77], [-6.154, -8.624, 13.708], [-2.518, -0.84, 13.696], [-8.618, -4.75, 13.706], [-7.875, -7.744, 14.429], [-5.431, -11.612, 14.451], [-1.672, -3.823, 14.341], [-5.109, -8.725, 14.436], [-1.47, -0.909, 14.423], [-7.58, -4.826, 14.455], [-2.334, -9.682, 14.404], [-7.255, -1.882, 14.49], [-4.78, -5.787, 14.45], [-8.233, -10.66, 14.412], [-4.435, -2.885, 14.52], [-2.025, -6.765, 14.459], [-8.911, -9.572, 14.385], [-5.129, -1.798, 14.651], [-2.688, -5.671, 14.508], [-6.871, -5.892, 14.468], [-4.418, -9.802, 14.45], [-0.736, -1.954, 14.436], [-0.954, -6.904, 15.166], [-7.206, -10.735, 15.181], [-3.314, -3.013, 15.123], [-4.746, -7.724, 15.165], [-2.341, -11.594, 15.15], [-7.259, -3.826, 15.206], [-13.882, -10.884, 17.42], [-12.938, -8.17, 17.303], [-12.053, -5.463, 17.387], [-11.127, -2.74, 17.287], [-11.33, -11.752, 17.306], [-10.411, -9.08, 17.374], [-9.456, -6.327, 17.288], [-8.544, -3.658, 17.302], [-8.761, -12.706, 17.414], [-7.801, -9.913, 17.301], [-15.536, -7.29, 17.379], [-14.551, -4.606, 17.352], [-14.866, -13.515, 17.402], [-15.647, -11.751, 19.181], [-14.692, -9.036, 19.168], [-13.778, -6.323, 19.158], [-12.847, -3.647, 19.166], [-13.054, -12.642, 19.161], [-12.141, -9.924, 19.143], [-11.211, -7.256, 19.152], [-10.245, -4.549, 19.109], [-10.576, -13.626, 19.102], [-9.579, -10.849, 19.152], [-8.627, -8.209, 19.126], [-7.746, -5.495, 19.141], [-6.78, -2.758, 19.175], [-13.898, -10.857, 21.028], [-12.961, -8.154, 21.028], [-12.024, -5.451, 21.028], [-11.086, -2.748, 21.028], [-11.335, -11.758, 21.028], [-10.398, -9.055, 21.028], [-9.461, -6.352, 21.028], [-8.523, -3.649, 21.028], [-8.772, -12.659, 21.028], [-7.835, -9.956, 21.028], [-15.524, -7.253, 21.028], [-14.587, -4.55, 21.028], [-14.835, -13.56, 21.028], [-15.648, -11.758, 22.946], [-14.711, -9.055, 22.946], [-13.774, -6.352, 22.946], [-12.837, -3.649, 22.946], [-13.085, -12.659, 22.946], [-12.148, -9.956, 22.946], [-11.211, -7.253, 22.946], [-10.274, -4.55, 22.946], [-10.522, -13.56, 22.946], [-9.585, -10.857, 22.946], [-8.648, -8.154, 22.946], [-7.71, -5.451, 22.946], [-6.773, -2.748, 22.946]]}, "structure_relaxed_by_DFT": {"cell_angstrom": [[-8.627, 0.0, 0.0], [-1.186, -11.713, 0.0], [0.0, 0.0, 28.446]], "elements": ["O", "O", "O", "O", "O", "O", "Mg", "Mg", "Mg", "C", "C", "C", "Mg", "Mg", "Mg", "O", "O", "O", "C", "C", "C", "O", "O", "O", "O", "O", "O", "O", "O", "O", "O", "O", "O", "O", "O", "O", "Mg", "Mg", "Mg", "C", "C", "C", "Mg", "Mg", "Mg", "C", "C", "C", "O", "O", "O", "O", "O", "O", "O", "O", "O", "O", "O", "O", "O", "O", "O", "O", "O", "O", "Mg", "Mg", "Mg", "C", "C", "C", "Mg", "Mg", "Mg", "C", "C", "C", "O", "O", "O", "O", "O", "O", "O", "O", "O", "O", "O", "O", "O", "O", "O", "O", "O", "O", "Mg", "Mg", "Mg", "C", "C", "C", "Mg", "Mg", "Mg", "C", "C", "C", "O", "O", "O", "O", "O", "O", "O", "O", "O", "O", "O", "O", "Ir", "Ir", "Ir", "Ir", "Ir", "Ir", "Ir", "Ir", "Ir", "Ir", "Ir", "Ir", "Ir", "Ir", "Ir", "Ir", "Ir", "Ir", "Ir", "Ir", "Ir", "Ir", "Ir", "Ir", "Ir", "Ir", "Ir", "Ir", "Ir", "Ir", "Ir", "Ir", "Ir", "Ir", "Ir", "Ir", "Ir", "Ir", "Ir", "Ir", "Ir", "Ir", "Ir", "Ir", "Ir", "Ir", "Ir", "Ir", "Ir", "Ir", "Ir", "Ir"], "positions_angstrom": [[-8.747, -7.448, 5.5], [-6.266, -11.353, 5.5], [-2.6, -3.544, 5.5], [-4.908, -6.702, 5.5], [-2.427, -10.607, 5.5], [-7.388, -2.798, 5.5], [-7.927, -10.555, 6.334], [-4.261, -2.746, 6.334], [-1.781, -6.651, 6.334], [-7.691, -7.577, 6.169], [-5.211, -11.482, 6.169], [-1.545, -3.673, 6.169], [-4.891, -8.545, 6.333], [-1.225, -0.736, 6.333], [-7.371, -4.64, 6.333], [-2.785, -8.493, 6.12], [-7.746, -0.684, 6.12], [-5.265, -4.589, 6.12], [-2.095, -9.597, 6.169], [-7.056, -1.788, 6.169], [-4.575, -5.692, 6.169], [-6.986, -8.671, 6.12], [-3.32, -0.862, 6.12], [-0.839, -4.767, 6.12], [-1.046, -9.633, 6.952], [-6.007, -1.824, 6.952], [-3.526, -5.728, 6.952], [-7.278, -6.612, 6.953], [-4.797, -10.517, 6.953], [-1.131, -2.708, 6.953], [-4.968, -7.862, 8.246], [-1.302, -0.053, 8.246], [-7.448, -3.957, 8.246], [-1.194, -7.012, 8.247], [-7.341, -10.917, 8.247], [-3.675, -3.108, 8.247], [-6.711, -6.986, 8.938], [-4.231, -10.891, 8.938], [-0.565, -3.082, 8.938], [-3.918, -7.964, 8.981], [-0.252, -0.156, 8.981], [-6.398, -4.06, 8.981], [-1.143, -8.962, 8.938], [-6.103, -1.153, 8.938], [-3.623, -5.058, 8.938], [-6.987, -9.923, 8.982], [-3.321, -2.114, 8.982], [-0.841, -6.018, 8.982], [-7.676, -8.84, 8.958], [-4.01, -1.031, 8.958], [-1.53, -4.935, 8.958], [-5.711, -5.144, 8.958], [-3.231, -9.048, 8.958], [-8.191, -1.239, 8.958], [-8.429, -6.115, 9.723], [-5.948, -10.02, 9.723], [-2.282, -2.211, 9.723], [-9.71, -10.888, 9.723], [-6.044, -3.079, 9.723], [-3.564, -6.983, 9.723], [-6.086, -7.362, 10.94], [-3.631, -11.276, 10.927], [-8.551, -3.468, 10.948], [-1.232, -8.243, 10.931], [-6.186, -0.438, 10.932], [-3.707, -4.348, 10.933], [-9.128, -11.275, 11.68], [-5.457, -3.466, 11.7], [-2.978, -7.371, 11.683], [-8.822, -8.347, 11.683], [-5.168, -0.544, 11.707], [-2.668, -4.448, 11.68], [-6.052, -9.326, 11.678], [-2.382, -1.513, 11.68], [-8.511, -5.422, 11.686], [-5.742, -6.389, 11.704], [-3.284, -10.299, 11.686], [-8.219, -2.486, 11.709], [-6.43, -5.302, 11.703], [-3.969, -9.211, 11.684], [-0.285, -1.404, 11.684], [-8.13, -9.431, 11.669], [-4.479, -1.632, 11.72], [-1.979, -5.534, 11.691], [-4.714, -6.496, 12.469], [-2.255, -10.406, 12.445], [-7.198, -2.589, 12.488], [-8.477, -7.373, 12.447], [-6.02, -11.28, 12.472], [-2.312, -3.464, 12.424], [-2.4, -7.742, 13.666], [-8.551, -11.68, 13.646], [-4.853, -3.849, 13.72], [-6.156, -8.631, 13.65], [-2.511, -0.835, 13.648], [-8.592, -4.727, 13.681], [-7.864, -7.775, 14.443], [-5.421, -11.632, 14.467], [-1.652, -3.838, 14.37], [-5.111, -8.74, 14.383], [-1.459, -0.918, 14.376], [-7.56, -4.849, 14.435], [-2.344, -9.677, 14.437], [-7.257, -1.875, 14.524], [-4.774, -5.78, 14.485], [-8.236, -10.664, 14.361], [-4.426, -2.882, 14.451], [-2.021, -6.765, 14.402], [-8.917, -9.579, 14.309], [-5.132, -1.802, 14.552], [-2.683, -5.669, 14.432], [-6.861, -5.914, 14.409], [-4.423, -9.816, 14.388], [-0.728, -1.967, 14.368], [-0.953, -6.9, 15.11], [-7.218, -10.737, 15.139], [-3.308, -2.992, 15.06], [-4.763, -7.742, 15.119], [-2.327, -11.61, 15.103], [-7.23, -3.871, 15.226], [-13.878, -10.888, 17.349], [-12.921, -8.156, 17.228], [-12.046, -5.46, 17.32], [-11.129, -2.742, 17.247], [-11.328, -11.741, 17.247], [-10.415, -9.071, 17.321], [-9.47, -6.308, 17.222], [-8.581, -3.626, 17.237], [-8.78, -12.708, 17.358], [-7.81, -9.904, 17.222], [-15.551, -7.274, 17.314], [-14.548, -4.583, 17.242], [-14.87, -13.501, 17.323], [-15.654, -11.755, 19.078], [-14.701, -9.037, 19.06], [-13.787, -6.304, 19.055], [-12.879, -3.676, 19.071], [-13.058, -12.627, 19.078], [-12.144, -9.932, 19.059], [-11.23, -7.267, 19.068], [-10.252, -4.529, 19.041], [-10.58, -13.638, 19.039], [-9.567, -10.819, 19.058], [-8.632, -8.195, 19.039], [-7.75, -5.487, 19.048], [-6.778, -2.746, 19.081], [-13.903, -10.854, 20.946], [-12.966, -8.151, 20.946], [-12.028, -5.448, 20.946], [-11.091, -2.745, 20.946], [-11.34, -11.756, 20.946], [-10.402, -9.052, 20.946], [-9.465, -6.349, 20.946], [-8.528, -3.646, 20.946], [-8.777, -12.656, 20.946], [-7.839, -9.953, 20.946], [-15.529, -7.25, 20.946], [-14.592, -4.547, 20.946], [-14.84, -13.558, 20.946], [-15.653, -11.756, 22.863], [-14.716, -9.052, 22.863], [-13.779, -6.349, 22.863], [-12.841, -3.646, 22.863], [-13.09, -12.656, 22.863], [-12.153, -9.953, 22.863], [-11.215, -7.25, 22.863], [-10.278, -4.547, 22.863], [-10.527, -13.558, 22.863], [-9.59, -10.854, 22.863], [-8.652, -8.151, 22.863], [-7.715, -5.448, 22.863], [-6.778, -2.745, 22.863]]}, "run_times": ["search of a film's placings with PET-MAD (172 atoms): 114 s on 16 vCPUs (AMD EPYC).", "r²SCAN+rVV10 relaxation of a slab, 5 runs (52 to 172 atoms): 102 to 312 s each on 16 vCPUs (AMD EPYC, Intel Xeon).", "r²SCAN+rVV10 levels of a slab (172 atoms): 99 s on 16 vCPUs (Intel Xeon)."]}